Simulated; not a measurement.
{"material": "amorphous Al₀.₉La₀.₁O₁.₅ on monolayer MoTe₂", "family": "amorphous insulators on monolayer channels", "design": {"channel": "MoTe2", "host": "Al", "guest": "La", "share": 0.1, "nitrogen": 0}, "what": "one periodic stack of amorphous Al₀.₉La₀.₁O₁.₅ and monolayer MoTe₂, with two interfaces", "formula": "Al59La7Mo12H8O103Te24", "method": "A stack is periodic, with one perfect trigonal prismatic sheet of 12 formula units between the two faces of a film of the insulator. The film was melted and quenched alone by the learned potential PET-MAD, with every mass set to 25 u, and four hydrogens on each face, which extra anions balance (two H₂O in an oxide). Restraints kept it within 21 Å, the anions apart, and each hydrogen on an anion near its face. That potential, with D3's dispersion, laid the sheet on the film and set the stack's height. Then r²SCAN+rVV10 relaxed its atoms for up to about eight steps at Γ, and r²SCAN at one other k-point lined up the sheet and the film's middle by the potentials at their atoms. The insulator's edges are medians over 6 cells of the glass alone, which PET-MAD quenched and r²SCAN relaxed. They are from PBE0 with 1/ε∞ of exact exchange, in one snapshot of PET-MAD's zero-point and 300 K vibrations. The sheet is cut from the 2H crystal, as r²SCAN+rVV10 relaxes that. Its edges are the free sheet's in HSE06, each moved as spin–orbit coupling moves r²SCAN's. The code is our DFT code, but for the crystal, the spin–orbit shifts and the glass's ε∞, which are VASP's.", "check_against_measurements": {"summary": "This method failed its check, against 20 barriers for holes by photoemission on MoS₂ and WS₂ of one or more layers. A change of insulator was 1.31 eV off (root mean square), where 0.5 was allowed and predicting no change gives 1.28. The values were 1.0 eV off, and the worst, one each of TiO₂ and ZnO, 2.5 eV. Three changes of channel on silica were 0.95 eV off, against 0.57. Six conduction edges by internal photoemission were from 0.4 eV too low to 1.4 eV too high. These figures are from before hydrogen was tethered to the anions in the melt. The channel's gap, which the barrier for electrons subtracts, is unchecked, as are the density, the permittivity and the bonds.", "properties": {}}, "caveats": ["The barriers rest on the dipoles of the film's faces, which the potential and the assumed amount of hydrogen set, and the standard errors leave that out. The potential feels no long-range field, and nothing keeps a film unpolarised. So a stack's barriers are for the film's middle, between faces whose own can differ by 2 eV. An insulator that is grown on a sheet may meet it quite differently, and its screening of the sheet's gap isn't included.", "A stack has a gap if r²SCAN gives it over 0.3 eV at its one k-point. The others are averaged in, and the mean is unsound if they are the majority.", "By our own rule, a cell is partly crystallised if its cations' strongest Bragg peak is over half a perfect crystal's. Glassy ones have 0.15 to 0.4 of it, and some lie between.", "The hybrid's gaps of these glasses can miss those of real films by about 2 eV either way. Silica's is 9.9 eV against a measured 8.9 (Afanas'ev and Stesmans, 2000).", "The quick quench leaves defects in some films, such as molecules of water, or silicon with under four anions."], "this_stack": {"electron_barrier_ev": 2.08, "hole_barrier_ev": 3.618, "r2scan_gap_at_one_k_point_ev": 1.494}, "mean_of_all_stacks": {"electron_barrier_ev": 1.752, "hole_barrier_ev": 3.939, "percent_with_a_gap": 100.0}, "partly_crystallised": false, "strongest_bragg_peak_of_the_cations": 0.191, "closest_pair_across_without_hydrogen": {"atoms": "Te–O", "angstrom": 3.06}, "hydrogens_on_no_anion": 0, "oxygens_with_two_or_more_hydrogens": 0, "quench_ps": 14.4, "structure_from_learned_potential": {"lattice_angstrom": [[12.271, 0.0, 0.0], [-6.135, 10.627, 0.0], [0.0, 0.0, 26.031]], "sites_fractional": [["Mo", 0.1487, 0.6579, 0.0758], ["Te", 0.8158, 0.3243, 0.0057], ["Te", 0.8191, 0.3253, 0.1422], ["Mo", 0.3162, 0.9907, 0.0765], ["Te", 0.9835, 0.6581, 0.006], ["Te", 0.9809, 0.6573, 0.1442], ["Mo", 0.1475, 0.1573, 0.0746], ["Te", 0.8176, 0.8252, 0.0046], ["Te", 0.8158, 0.8279, 0.1419], ["Mo", 0.3162, 0.4922, 0.0751], ["Te", 0.9833, 0.1573, 0.003], ["Te", 0.9813, 0.1574, 0.1434], ["Mo", 0.4803, 0.8237, 0.0746], ["Te", 0.1505, 0.4932, 0.0058], ["Te", 0.1483, 0.4893, 0.1441], ["Mo", 0.4826, 0.3236, 0.0751], ["Te", 0.1511, 0.9904, 0.007], ["Te", 0.148, 0.9915, 0.1443], ["Mo", 0.6498, 0.6587, 0.0735], ["Te", 0.3155, 0.3246, 0.0067], ["Te", 0.3151, 0.3238, 0.1434], ["Mo", 0.8175, 0.9936, 0.0731], ["Te", 0.482, 0.6593, 0.0056], ["Te", 0.4844, 0.6587, 0.1435], ["Mo", 0.6495, 0.1582, 0.0753], ["Te", 0.3131, 0.8243, 0.0067], ["Te", 0.3162, 0.8242, 0.1452], ["Mo", 0.8159, 0.4918, 0.0743], ["Te", 0.4822, 0.1551, 0.007], ["Te", 0.4841, 0.1588, 0.1451], ["Mo", 0.9826, 0.8244, 0.0749], ["Te", 0.6486, 0.4896, 0.0051], ["Te", 0.649, 0.4912, 0.1425], ["Mo", 0.9844, 0.3233, 0.0734], ["Te", 0.6473, 0.9913, 0.0063], ["Te", 0.6492, 0.9896, 0.1422], ["O", 0.5483, 0.8519, 0.5469], ["Al", 0.3593, 0.288, 0.6028], ["O", 0.6271, 0.2589, 0.5732], ["O", 0.5602, 0.912, 0.3565], ["O", 0.6315, 0.6808, 0.5223], ["O", 0.3578, 0.0313, 0.8644], ["O", 0.4457, 0.3087, 0.3906], ["Al", 0.5449, 0.3187, 0.4399], ["Al", 0.2391, 0.4617, 0.5656], ["La", 0.5218, 0.7446, 0.8711], ["Al", 0.596, 0.0712, 0.3589], ["Al", 0.1138, 0.2021, 0.6313], ["Al", 0.6781, 0.1802, 0.6162], ["O", 0.5153, 0.8866, 0.7105], ["Al", 0.4613, 0.3924, 0.8456], ["O", 0.9969, 0.9677, 0.3932], ["O", 0.4153, 0.9993, 0.5451], ["O", 0.1094, 0.4706, 0.5953], ["O", 0.6592, 0.4443, 0.3277], ["O", 0.8047, 0.9531, 0.574], ["O", 0.1276, 0.6972, 0.2736], ["La", 0.9791, 0.328, 0.3582], ["O", 0.1355, 0.0489, 0.8793], ["O", 0.4258, 0.2715, 0.9015], ["Al", 0.6529, 0.8916, 0.5977], ["Al", 0.6751, 0.3198, 0.794], ["O", 0.0311, 0.2286, 0.8209], ["O", 0.6697, 0.794, 0.2888], ["O", 0.3982, 0.6714, 0.7933], ["Al", 0.7725, 0.8119, 0.4892], ["O", 0.225, 0.7208, 0.5621], ["Al", 0.7557, 0.7368, 0.7954], ["O", 0.6509, 0.7838, 0.6399], ["Al", 0.0832, 0.0304, 0.3326], ["O", 0.7415, 0.5066, 0.5313], ["O", 0.2318, 0.7819, 0.3699], ["Al", 0.743, 0.2449, 0.2627], ["O", 0.8999, 0.8726, 0.7707], ["O", 0.1615, 0.914, 0.5622], ["O", 0.4094, 0.2135, 0.299], ["Al", 0.916, 0.582, 0.7707], ["Al", 0.6095, 0.962, 0.4938], ["Al", 0.6093, 0.5255, 0.5257], ["Al", 0.9984, 0.8179, 0.7442], ["Al", 0.287, 0.8763, 0.5767], ["Al", 0.0786, 0.5924, 0.5727], ["O", 0.4599, 0.5109, 0.8863], ["O", 0.9337, 0.4805, 0.543], ["O", 0.8727, 0.9915, 0.6834], ["O", 0.0206, 0.7611, 0.4131], ["O", 0.6006, 0.3367, 0.736], ["O", 0.611, 0.1714, 0.3067], ["O", 0.7791, 0.0233, 0.781], ["O", 0.7768, 0.1309, 0.2421], ["Al", 0.281, 0.7867, 0.3023], ["Al", 0.1731, 0.8796, 0.3994], ["Al", 0.2082, 0.0928, 0.7121], ["Al", 0.7543, 0.2338, 0.449], ["O", 0.1765, 0.438, 0.4997], ["O", 0.1075, 0.0867, 0.499], ["Al", 0.5086, 0.9742, 0.6622], ["O", 0.4695, 0.8697, 0.9117], ["O", 0.6966, 0.1234, 0.4992], ["O", 0.1273, 0.6253, 0.4607], ["O", 0.2516, 0.9723, 0.4566], ["La", 0.8681, 0.5462, 0.295], ["O", 0.481, 0.4897, 0.7858], ["Al", 0.3721, 0.5348, 0.7588], ["O", 0.7023, 0.3457, 0.439], ["O", 0.6446, 0.8558, 0.4589], ["O", 0.5983, 0.3892, 0.8263], ["O", 0.4831, 0.1762, 0.4751], ["O", 0.7238, 0.028, 0.8748], ["O", 0.765, 0.6021, 0.7825], ["Al", 0.2417, 0.577, 0.4619], ["O", 0.449, 0.0618, 0.3802], ["O", 0.2192, 0.4024, 0.7654], ["Al", 0.997, 0.8052, 0.5705], ["O", 0.1307, 0.1234, 0.7583], ["Al", 0.9038, 0.7965, 0.3954], ["O", 0.0227, 0.2627, 0.6565], ["O", 0.6175, 0.5514, 0.6924], ["Al", 0.7819, 0.4184, 0.5737], ["O", 0.4879, 0.6821, 0.3722], ["Al", 0.8845, 0.6471, 0.6468], ["Al", 0.7926, 0.9243, 0.7368], ["Al", 0.3848, 0.9056, 0.8668], ["O", 0.6618, 0.1778, 0.8033], ["La", 0.8915, 0.544, 0.4622], ["O", 0.2347, 0.1827, 0.6575], ["O", 0.9192, 0.3454, 0.4545], ["O", 0.8162, 0.6922, 0.2412], ["O", 0.4037, 0.6802, 0.4657], ["Al", 0.4821, 0.1613, 0.5421], ["O", 0.4187, 0.5953, 0.6983], ["O", 0.7582, 0.4936, 0.6313], ["Al", 0.8195, 0.8051, 0.2873], ["O", 0.0656, 0.5639, 0.7732], ["O", 0.8803, 0.3592, 0.292], ["Al", 0.0245, 0.3063, 0.4839], ["O", 0.8342, 0.4186, 0.7786], ["O", 0.3529, 0.0862, 0.7207], ["La", 0.9157, 0.0227, 0.8499], ["Al", 0.2746, 0.919, 0.7046], ["O", 0.0041, 0.6741, 0.6019], ["Al", 0.9761, 0.3152, 0.6024], ["Al", 0.6612, 0.0422, 0.8134], ["O", 0.0301, 0.7446, 0.7962], ["O", 0.8765, 0.987, 0.4817], ["Al", 0.2166, 0.0419, 0.5167], ["Al", 0.5391, 0.7862, 0.3171], ["O", 0.6801, 0.3405, 0.2406], ["O", 0.8308, 0.3069, 0.6145], ["O", 0.2016, 0.9847, 0.3469], ["O", 0.2205, 0.5475, 0.3927], ["La", 0.5935, 0.5585, 0.3798], ["Al", 0.5977, 0.4548, 0.6392], ["O", 0.13, 0.9208, 0.707], ["O", 0.0255, 0.0546, 0.5995], ["O", 0.5741, 0.141, 0.6706], ["O", 0.9029, 0.7954, 0.6277], ["O", 0.2762, 0.8118, 0.7484], ["O", 0.7717, 0.7257, 0.4341], ["Al", 0.9529, 0.0615, 0.5405], ["O", 0.829, 0.7141, 0.3395], ["O", 0.3439, 0.9149, 0.6451], ["Al", 0.4923, 0.696, 0.5228], ["Al", 0.128, 0.6287, 0.393], ["O", 0.9638, 0.9444, 0.2891], ["O", 0.2521, 0.7637, 0.8513], ["Al", 0.3401, 0.2914, 0.341], ["Al", 0.8794, 0.9256, 0.6275], ["Al", 0.5781, 0.6773, 0.6893], ["O", 0.6694, 0.7643, 0.7454], ["O", 0.1776, 0.1921, 0.337], ["Al", 0.3036, 0.1351, 0.8673], ["O", 0.0349, 0.2187, 0.4328], ["O", 0.903, 0.8018, 0.5218], ["O", 0.9774, 0.2248, 0.5454], ["O", 0.4808, 0.9258, 0.451], ["Al", 0.4155, 0.0241, 0.4469], ["Al", 0.3189, 0.5543, 0.3378], ["La", 0.0002, 0.3531, 0.7585], ["Al", 0.4965, 0.2126, 0.698], ["Al", 0.0125, 0.0694, 0.4437], ["O", 0.3064, 0.2604, 0.8284], ["O", 0.3853, 0.4537, 0.3339], ["O", 0.1685, 0.4591, 0.3048], ["Al", 0.5097, 0.8055, 0.4185], ["O", 0.5556, 0.4573, 0.4655], ["O", 0.372, 0.7061, 0.2987], ["Al", 0.3611, 0.0556, 0.3222], ["O", 0.3858, 0.5842, 0.5628], ["Al", 0.4215, 0.8091, 0.7623], ["O", 0.5147, 0.4429, 0.5813], ["Al", 0.1616, 0.7169, 0.798], ["Al", 0.1791, 0.257, 0.795], ["O", 0.5015, 0.9167, 0.8141], ["O", 0.3446, 0.1744, 0.5547], ["O", 0.9775, 0.5267, 0.3708], ["Al", 0.6108, 0.482, 0.7586], ["O", 0.4738, 0.299, 0.6508], ["Al", 0.5782, 0.3004, 0.2948], ["O", 0.362, 0.9415, 0.2838], ["O", 0.7356, 0.7982, 0.8519], ["O", 0.9309, 0.6683, 0.7105], ["O", 0.6354, 0.0195, 0.6183], ["O", 0.2352, 0.3245, 0.5905], ["O", 0.7406, 0.1609, 0.3897], ["H", 0.7211, 0.0425, 0.247], ["H", 0.7389, 0.6458, 0.2223], ["H", 0.1638, 0.4563, 0.2679], ["H", 0.1282, 0.7316, 0.2402], ["H", 0.4945, 0.2625, 0.9142], ["H", 0.117, 0.9697, 0.8946], ["H", 0.4366, 0.479, 0.9208], ["H", 0.6779, 0.026, 0.9054]]}, "structure_after_r2scan": {"lattice_angstrom": [[12.271, 0.0, 0.0], [-6.135, 10.627, 0.0], [0.0, 0.0, 26.031]], "sites_fractional": [["Mo", 0.1363, 0.6511, 0.0764], ["Te", 0.8039, 0.3185, 0.0073], ["Te", 0.8095, 0.3205, 0.143], ["Mo", 0.3045, 0.9847, 0.0779], ["Te", 0.9708, 0.6526, 0.0069], ["Te", 0.9706, 0.6512, 0.1455], ["Mo", 0.1358, 0.1511, 0.0763], ["Te", 0.8062, 0.8213, 0.0067], ["Te", 0.8037, 0.8234, 0.1438], ["Mo", 0.3045, 0.4864, 0.0761], ["Te", 0.9722, 0.1511, 0.005], ["Te", 0.9712, 0.1528, 0.1457], ["Mo", 0.4674, 0.8174, 0.0755], ["Te", 0.1392, 0.4872, 0.0062], ["Te", 0.1376, 0.4841, 0.1451], ["Mo", 0.4698, 0.3176, 0.0769], ["Te", 0.1387, 0.9839, 0.0088], ["Te", 0.1366, 0.9853, 0.1466], ["Mo", 0.6374, 0.6539, 0.0752], ["Te", 0.3032, 0.3182, 0.0081], ["Te", 0.3027, 0.3186, 0.1456], ["Mo", 0.8059, 0.9894, 0.0754], ["Te", 0.4703, 0.654, 0.007], ["Te", 0.4712, 0.6529, 0.1451], ["Mo", 0.6372, 0.1525, 0.0772], ["Te", 0.3011, 0.8187, 0.0071], ["Te", 0.3032, 0.8167, 0.1461], ["Mo", 0.8044, 0.4868, 0.076], ["Te", 0.4706, 0.1503, 0.0088], ["Te", 0.4712, 0.1523, 0.1472], ["Mo", 0.9705, 0.8181, 0.0769], ["Te", 0.6362, 0.4843, 0.0071], ["Te", 0.6365, 0.4867, 0.1446], ["Mo", 0.9742, 0.3177, 0.0746], ["Te", 0.6365, 0.9868, 0.008], ["Te", 0.6345, 0.9822, 0.1443], ["O", 0.555, 0.855, 0.5458], ["Al", 0.3651, 0.2907, 0.6016], ["O", 0.6317, 0.2609, 0.5727], ["O", 0.5633, 0.9124, 0.3559], ["O", 0.6366, 0.6834, 0.5219], ["O", 0.3557, 0.0323, 0.8648], ["O", 0.447, 0.31, 0.3906], ["Al", 0.5486, 0.3206, 0.4392], ["Al", 0.244, 0.4642, 0.565], ["La", 0.518, 0.7425, 0.8725], ["Al", 0.5993, 0.0718, 0.3583], ["Al", 0.1208, 0.2068, 0.6305], ["Al", 0.6824, 0.1807, 0.6153], ["O", 0.5173, 0.889, 0.7118], ["Al", 0.4602, 0.3922, 0.8458], ["O", 0.0007, 0.9684, 0.393], ["O", 0.4213, 0.0019, 0.5456], ["O", 0.1141, 0.4728, 0.5946], ["O", 0.6632, 0.4444, 0.3288], ["O", 0.8101, 0.9532, 0.5741], ["O", 0.129, 0.6964, 0.2746], ["La", 0.9834, 0.3282, 0.3583], ["O", 0.1331, 0.0512, 0.8792], ["O", 0.4245, 0.2722, 0.9015], ["Al", 0.6576, 0.8922, 0.5973], ["Al", 0.675, 0.3202, 0.7942], ["O", 0.0296, 0.2268, 0.8197], ["O", 0.6717, 0.7913, 0.2892], ["O", 0.3982, 0.672, 0.7929], ["Al", 0.7777, 0.8137, 0.4889], ["O", 0.2296, 0.7233, 0.5618], ["Al", 0.7533, 0.7366, 0.7947], ["O", 0.6459, 0.7802, 0.6392], ["Al", 0.0867, 0.0312, 0.332], ["O", 0.7463, 0.5088, 0.531], ["O", 0.2354, 0.7832, 0.3696], ["Al", 0.7466, 0.2459, 0.2622], ["O", 0.8967, 0.8721, 0.7693], ["O", 0.1675, 0.917, 0.5619], ["O", 0.4131, 0.2148, 0.299], ["Al", 0.9142, 0.5852, 0.7712], ["Al", 0.6158, 0.9645, 0.4928], ["Al", 0.6145, 0.528, 0.525], ["Al", 0.9988, 0.8211, 0.7437], ["Al", 0.2925, 0.879, 0.5766], ["Al", 0.0835, 0.5948, 0.572], ["O", 0.4569, 0.5106, 0.8859], ["O", 0.9381, 0.4824, 0.5428], ["O", 0.8703, 0.9916, 0.6826], ["O", 0.0247, 0.7621, 0.4126], ["O", 0.6033, 0.3379, 0.7354], ["O", 0.6148, 0.1722, 0.3063], ["O", 0.7733, 0.0189, 0.7805], ["O", 0.7781, 0.1312, 0.2402], ["Al", 0.284, 0.7877, 0.3018], ["Al", 0.177, 0.881, 0.399], ["Al", 0.2119, 0.0942, 0.7113], ["Al", 0.7584, 0.2358, 0.4483], ["O", 0.1809, 0.4399, 0.499], ["O", 0.1103, 0.0874, 0.4989], ["Al", 0.513, 0.9754, 0.6623], ["O", 0.4676, 0.8697, 0.9122], ["O", 0.701, 0.1258, 0.4988], ["O", 0.1311, 0.6265, 0.4605], ["O", 0.2561, 0.974, 0.4563], ["La", 0.8721, 0.5456, 0.2951], ["O", 0.4798, 0.4889, 0.7854], ["Al", 0.3717, 0.5351, 0.7587], ["O", 0.7064, 0.3478, 0.4382], ["O", 0.6493, 0.8574, 0.4577], ["O", 0.5966, 0.3888, 0.8256], ["O", 0.4879, 0.1779, 0.4743], ["O", 0.7249, 0.0322, 0.8748], ["O", 0.7639, 0.6027, 0.782], ["Al", 0.2465, 0.5795, 0.4617], ["O", 0.4521, 0.0625, 0.3794], ["O", 0.2182, 0.404, 0.7664], ["Al", 0.0032, 0.8083, 0.5704], ["O", 0.1337, 0.1246, 0.7571], ["Al", 0.9078, 0.7975, 0.3953], ["O", 0.0279, 0.2651, 0.6551], ["O", 0.6165, 0.5497, 0.6922], ["Al", 0.7863, 0.4201, 0.5733], ["O", 0.4902, 0.6829, 0.3719], ["Al", 0.8887, 0.6497, 0.6464], ["Al", 0.7872, 0.9225, 0.7353], ["Al", 0.3834, 0.9068, 0.8674], ["O", 0.6626, 0.1783, 0.8022], ["La", 0.8948, 0.5458, 0.4617], ["O", 0.24, 0.1853, 0.6569], ["O", 0.9232, 0.3467, 0.4539], ["O", 0.819, 0.6897, 0.2418], ["O", 0.4084, 0.6835, 0.4651], ["Al", 0.4869, 0.1633, 0.5414], ["O", 0.4161, 0.5917, 0.6978], ["O", 0.7626, 0.4961, 0.6309], ["Al", 0.8218, 0.8035, 0.2871], ["O", 0.065, 0.569, 0.7733], ["O", 0.8851, 0.3582, 0.2915], ["Al", 0.029, 0.3084, 0.4834], ["O", 0.8347, 0.4217, 0.7801], ["O", 0.3561, 0.0871, 0.7195], ["La", 0.9129, 0.0213, 0.8489], ["Al", 0.2767, 0.9197, 0.704], ["O", 0.0089, 0.6764, 0.6017], ["Al", 0.9801, 0.3172, 0.6016], ["Al", 0.6596, 0.0418, 0.8136], ["O", 0.0286, 0.7484, 0.7965], ["O", 0.8801, 0.9889, 0.4811], ["Al", 0.2208, 0.044, 0.5162], ["Al", 0.5413, 0.7862, 0.3164], ["O", 0.6861, 0.3448, 0.2416], ["O", 0.8348, 0.3086, 0.6141], ["O", 0.2049, 0.9854, 0.3466], ["O", 0.2243, 0.549, 0.3925], ["La", 0.5968, 0.5599, 0.379], ["Al", 0.6014, 0.456, 0.6386], ["O", 0.1322, 0.9222, 0.7067], ["O", 0.0319, 0.0585, 0.5992], ["O", 0.5781, 0.1422, 0.6697], ["O", 0.9095, 0.7996, 0.6277], ["O", 0.2764, 0.8134, 0.7487], ["O", 0.7774, 0.7249, 0.4348], ["Al", 0.9578, 0.0625, 0.5399], ["O", 0.8322, 0.7141, 0.3398], ["O", 0.3478, 0.9153, 0.6451], ["Al", 0.4975, 0.6989, 0.5222], ["Al", 0.1315, 0.6298, 0.3928], ["O", 0.9654, 0.944, 0.2894], ["O", 0.2507, 0.7649, 0.8518], ["Al", 0.343, 0.2926, 0.3405], ["Al", 0.8887, 0.9315, 0.6274], ["Al", 0.5751, 0.6742, 0.6884], ["O", 0.6665, 0.7621, 0.7444], ["O", 0.1805, 0.1929, 0.3364], ["Al", 0.3014, 0.1363, 0.8674], ["O", 0.0392, 0.2205, 0.4322], ["O", 0.9093, 0.8067, 0.5221], ["O", 0.982, 0.2264, 0.5446], ["O", 0.4864, 0.9288, 0.4504], ["Al", 0.4201, 0.0261, 0.4461], ["Al", 0.3216, 0.5549, 0.3371], ["La", 0.002, 0.3606, 0.7605], ["Al", 0.5003, 0.2136, 0.6971], ["Al", 0.0165, 0.0711, 0.4432], ["O", 0.3051, 0.2612, 0.8283], ["O", 0.3883, 0.4548, 0.3329], ["O", 0.1712, 0.4589, 0.3043], ["Al", 0.514, 0.8075, 0.4177], ["O", 0.5612, 0.46, 0.4648], ["O", 0.374, 0.7063, 0.2983], ["Al", 0.3643, 0.0564, 0.3214], ["O", 0.3902, 0.5869, 0.5616], ["Al", 0.4214, 0.8106, 0.763], ["O", 0.5195, 0.4448, 0.5804], ["Al", 0.1607, 0.7218, 0.7985], ["Al", 0.1781, 0.2568, 0.7942], ["O", 0.4992, 0.9176, 0.815], ["O", 0.3491, 0.1765, 0.5536], ["O", 0.9807, 0.5276, 0.3708], ["Al", 0.6098, 0.4811, 0.7585], ["O", 0.478, 0.2997, 0.6497], ["Al", 0.5822, 0.3015, 0.2951], ["O", 0.3651, 0.9422, 0.2833], ["O", 0.7322, 0.7979, 0.8509], ["O", 0.9323, 0.6704, 0.7103], ["O", 0.6402, 0.0199, 0.6186], ["O", 0.2413, 0.3275, 0.5894], ["O", 0.7436, 0.1612, 0.3894], ["H", 0.7227, 0.0428, 0.2452], ["H", 0.7414, 0.6408, 0.2232], ["H", 0.1649, 0.4601, 0.2676], ["H", 0.1283, 0.7242, 0.24], ["H", 0.4924, 0.2619, 0.9143], ["H", 0.115, 0.9741, 0.8965], ["H", 0.4313, 0.4784, 0.9202], ["H", 0.6784, 0.0268, 0.9057]]}, "definitions": "The barrier for holes is the channel's valence edge less the insulator's, and that for electrons is the insulator's conduction edge less the channel's. By our own rule, the glass's valence edge passes over one filled level for every 20 anions, which in oxides usually puts it 0.2 to 0.7 eV under the highest, and with nitrogen can put it further. Its conduction edge passes over up to as many empty levels that are spread over fewer than ten atoms.", "run_times": ["r²SCAN and HSE06 on the channel in our DFT code, 2 runs (3 to 12 atoms): 17 to 235 s each on 16 vCPUs (AMD EPYC, Intel Xeon).", "melt, quench and vibrations of the glass with PET-MAD, 6 runs (120 atoms): 2,777 to 2,895 s each on 4 vCPUs (AMD EPYC).", "r²SCAN relaxation of the glass in our DFT code, 6 runs (120 atoms): 106 to 367 s each on 16 vCPUs (AMD EPYC, Intel Xeon).", "levels of the glass in our DFT code, once with HSE06 and twice with dielectric-dependent PBE0, 6 runs (120 atoms): 172 to 497 s each on 16 vCPUs (AMD EPYC, Intel Xeon).", "melt and quench of the film with PET-MAD, 16 runs (177 atoms): 2,687 to 3,466 s each on 4 vCPUs (AMD EPYC).", "relaxation of the sheet on the film with PET-MAD and D3, 16 runs (213 atoms): 375 to 1,069 s each on 4 vCPUs (AMD EPYC, Intel Xeon).", "r²SCAN+rVV10 relaxation of the stack in our DFT code, 16 runs (213 atoms): 80 to 313 s each on 16 vCPUs (AMD EPYC, Intel Xeon)."]}